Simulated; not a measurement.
{"formula": "Mo6Ni3IrN2", "space_group": "P2_1", "property": "electric field gradients and quadrupole couplings", "method": {"name": "r²SCAN", "program": "our DFT code", "known_error": "These runs use's own PAW data, which differ from the ground state's."}, "notes": ["The gradients are for atoms at rest. Vzz is the tensor's principal value of largest size. A coupling is the size of eQVzz/h, for the isotope's tabulated quadrupole moment Q (Stone, IAEA, INDC(NDS)-0833, 2021). A site's number counts its element's sites in the structure's order.", "Spin–orbit coupling is left out, which can move the gradients at and beside Ir. In our tests it moved some heavy elements' by next to nothing, and Bi's in Bi₂Se₃ by over half."], "caution": "Some of these results are doubtful; see the notes after them.", "structure": {"cell": {"a": 6.658, "b": 6.661, "c": 6.658, "beta": 89.9}, "sites": [["Mo", "2a", 0.0499, 0, 0.453], ["Mo", "2a", 0.1277, 0.6723, 0.2], ["Mo", "2a", 0.2024, 0.4267, 0.8732], ["Mo", "2a", 0.299, 0.3238, 0.376], ["Mo", "2a", 0.3778, 0.0759, 0.6976], ["Mo", "2a", 0.4469, 0.7492, 0.95], ["Ni", "2a", 0.0683, 0.8108, 0.8064], ["Ni", "2a", 0.3169, 0.6906, 0.5649], ["Ni", "2a", 0.44, 0.9374, 0.3204], ["Ir", "2a", 0.1843, 0.0587, 0.0674], ["N", "2a", 0.1255, 0.25, 0.6254], ["N", "2a", 0.375, 0.5, 0.1239]], "relaxed_in": "r²SCAN", "starting_structure": "a guess, made by putting other elements into another crystal's structure, and relaxing or resizing it with learned potentials"}, "values": {"sites": {"Mo1": {"Vzz_1e21_V_per_m2": 8.06, "asymmetry": 0.65, "isotope": "95Mo", "quadrupole_coupling_size_MHz": 4.29, "highest_NQR_line_MHz": 1.2}, "Mo2": {"Vzz_1e21_V_per_m2": 6.77, "asymmetry": 0.97, "isotope": "95Mo", "quadrupole_coupling_size_MHz": 3.6, "highest_NQR_line_MHz": 0.957}, "Mo3": {"Vzz_1e21_V_per_m2": 8.05, "asymmetry": 0.67, "isotope": "95Mo", "quadrupole_coupling_size_MHz": 4.28, "highest_NQR_line_MHz": 1.2}, "Mo4": {"Vzz_1e21_V_per_m2": -6.67, "asymmetry": 0.61, "isotope": "95Mo", "quadrupole_coupling_size_MHz": 3.55, "highest_NQR_line_MHz": 1.0}, "Mo5": {"Vzz_1e21_V_per_m2": 7.01, "asymmetry": 0.87, "isotope": "95Mo", "quadrupole_coupling_size_MHz": 3.73, "highest_NQR_line_MHz": 1.01}, "Mo6": {"Vzz_1e21_V_per_m2": -6.34, "asymmetry": 0.94, "isotope": "95Mo", "quadrupole_coupling_size_MHz": 3.37, "highest_NQR_line_MHz": 0.902}, "Ni1": {"Vzz_1e21_V_per_m2": 0.8, "asymmetry": 0.49, "isotope": "61Ni", "quadrupole_coupling_size_MHz": 3.13, "highest_NQR_line_MHz": 1.63}, "Ni2": {"Vzz_1e21_V_per_m2": -0.58, "asymmetry": 0.31, "isotope": "61Ni", "quadrupole_coupling_size_MHz": 2.25, "highest_NQR_line_MHz": 1.14}, "Ni3": {"Vzz_1e21_V_per_m2": 0.55, "asymmetry": 0.98, "isotope": "61Ni", "quadrupole_coupling_size_MHz": 2.15, "highest_NQR_line_MHz": 1.23}, "Ir": {"Vzz_1e21_V_per_m2": 1.47, "asymmetry": 0.68, "Vzz_axis": "towards a neighbouring Ni", "isotope": "191Ir", "quadrupole_coupling_size_MHz": 29.1, "highest_NQR_line_MHz": 15.6}, "N1": {"Vzz_1e21_V_per_m2": -0.28, "asymmetry": 0.86, "isotope": "14N", "quadrupole_coupling_size_MHz": 0.139, "highest_NQR_line_MHz": 0.134}, "N2": {"Vzz_1e21_V_per_m2": 0.27, "asymmetry": 0.9, "isotope": "14N", "quadrupole_coupling_size_MHz": 0.133, "highest_NQR_line_MHz": 0.13}}}, "ground_state": {"method": "r²SCAN", "program": "our DFT code", "energy_above_hull_meV_per_atom": 1, "magnetic_order": "none"}, "notes_on_the_results": {"notes": ["By Löwdin's projections in our DFT code, Ir's d orbitals hold 7.90 electrons, and dxy + dx²−y² − (dxz + dyz)/2 − dz² is −0.01, with z along the axis of Vzz. These counts move charge from anions to cations, so they compare only between sites with like neighbours, and to about 0.03 electron. A positive imbalance makes Vzz more positive, but uneven p orbitals, which aren't counted, often outweigh it.", "The gradient at Ir is less sure than the known error says.", "The gradient at Ni1, Ni2 and Ni3 is less sure than the known error says. In our repeats of gradients over 0.3 × 10²¹ V/m² that passed our other checks, our DFT code's and VASP's sizes differed by over a quarter at 17 of 48 sites of Ni, against 4% of the sites of most other elements.", "At Mo1, Mo2, Mo3, Mo4, Mo5, Mo6, Ni1, Ni2, Ni3, N1 and N2, a coarser mesh of k-points may change the gradient by up to a quarter, or by 0.04 × 10²¹ V/m² where it is small.", "Where the asymmetry is near 1, Vzz's sign and axis say little."]}, "run_times": {"this_property": ["Our DFT code, r²SCAN single point with electric field gradients (24 atoms, 640 k-points): 3.3 min on 16 vCPUs (Intel Xeon).", "Our DFT code, r²SCAN single point with electric field gradients on a coarser k-mesh as a check (24 atoms, 288 k-points): 5.6 min on 4 vCPUs (Intel Xeon).", "Our DFT code, r²SCAN single point (24 atoms, 288 k-points): 63 s on 16 vCPUs (AMD EPYC).", "Together these used 92 vCPU-minutes."]}}